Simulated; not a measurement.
{"formula": "Li4GaRuO6", "space_group": "C2", "property": "effective masses", "method": {"name": "r²SCAN without spin–orbit coupling or phonons, as the bare bands' conductivity masses, averaged over each edge's carriers at 300 K", "program": "The DFT code and BoltzTraP2 26.3.1"}, "notes": ["A carrier's mass is the harmonic mean over directions.", "The distance to the next band is the least at one k-point, among the states within 0.1 eV of the edge.", "The masses are averaged over magnetic domains.", "The moments are held in their order, which a real crystal may have lost at 300 K. Another order, even of nearly the same energy, can halve or double a heavy mass.", "The remaining notes are on the crystal's structure and ground state.", "r²SCAN can choose the wrong magnetic order, or give one to a crystal that really has none."], "caution": "Some of these results are doubtful; see the notes after them.", "structure": {"cell": {"a": 5.069, "b": 8.759, "c": 5.072, "beta": 109.74}, "sites": [["Li", "2a", 0, 0, 0], ["Li", "2a", 0, 0.3201, 0], ["Li", "2a", 0, 0.6577, 0], ["Li", "2b", 0, 0.1596, 0.5], ["Ga", "2b", 0, 0.8262, 0.5], ["Ru", "2b", 0, 0.4922, 0.5], ["O", "4c", 0.2241, 0.6579, 0.7328], ["O", "4c", 0.2428, 0.4842, 0.2717], ["O", "4c", 0.2494, 0.8376, 0.2699]], "relaxed_in": "r²SCAN", "starting_structure": "a calculated one from the Open Quantum Materials Database"}, "values": {"electron_mass_mₑ": 5.2, "electron_masses_by_direction_mₑ": {"along b": 2.5, "at 3° from a": 7.7, "at 3° from the normal to the ab plane": 20}, "electron_density_of_states_mass_mₑ": 10, "effective_density_of_conduction_states_at_300_K_per_cm3": 8e+20, "distance_to_the_next_conduction_band_of_its_spin_eV": 0.07, "hole_mass_mₑ": 5.0, "hole_masses_by_direction_mₑ": {"along b": 2.9, "at 14° from a": 6.5, "at 14° from the normal to the ab plane": 9.7}, "hole_density_of_states_mass_mₑ": 5.0, "effective_density_of_valence_states_at_300_K_per_cm3": 2.8e+20, "distance_to_the_next_valence_band_of_its_spin_eV": 0.09}, "ground_state": {"method": "r²SCAN", "program": "dft", "energy_above_hull_meV_per_atom": 12, "magnetic_order": "antiferromagnetic"}, "notes_on_the_results": {"notes": ["The gap of these bands, 1.46 eV, is well under HSE06's, 2.80, so their edges may be other states than the real ones, or have other shapes.", "The magnetic cell is twice as large as the crystal's primitive cell. That folds the bands, so the next band can be the same one, brought from another wavevector.", "The remaining notes are on the crystal's structure and ground state.", "A non-collinear magnetic order, of which none was calculated, is likely to be lower.", "Without a U, the gap in r²SCAN of a compound with moments on an open d shell can be several times too narrow.", "The ground state leaves out spin–orbit coupling, which is strong on Ru, and can change or remove the moments, and with them the order and any gap."], "on_the_method": {"known_error": "We have no test on magnets or on bands as narrow as its electrons' and holes', whose masses depend strongly on the functional, and whose real carriers often hop as small polarons."}}, "run_times": {"this_property": ["r²SCAN single point with band energies, 4 runs (24 atoms, 180 k-points, spin-polarised): from 63 s (bands at 304 k-points) to 2.9 min (bands at 320 k-points) on 16 vCPUs, summing to 6.7 min.", "BoltzTraP2, band interpolation and Boltzmann transport (24 atoms, 12 bands, 396 irreducible k-points): 8 s on 4 vCPUs (AMD EPYC).", "Together these used 1.8 vCPU-hours."]}}